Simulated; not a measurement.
{"formula": "Rb8HBr3Cl4", "space_group": "R-3m", "property": "electric field gradients and quadrupole couplings", "method": {"name": "r²SCAN+rVV10", "program": "dft", "known_error": "In our tests on 74 crystals, 83 quadrupole couplings of various elements lay typically 10% from the measured ones, and within 25% four times in five, though small ones can be far off."}, "notes": ["The gradients are for atoms at rest. Vzz is the tensor's principal value of largest size. A coupling is the size of eQVzz/h, for the isotope's tabulated quadrupole moment Q (Stone, IAEA, INDC(NDS)-0833, 2021). A site's number counts its element's sites in the structure's order.", "Our tests had no ²H.", "The remaining notes are on the crystal's structure and ground state.", "The gap in r²SCAN+rVV10 is typically 20 to 30% too narrow, by our tests."], "values": {"sites": {"Rb1": {"Vzz_1e21_V_per_m2": 0.141, "asymmetry": 0.0, "isotope": "87Rb", "quadrupole_coupling_size_MHz": 0.455, "highest_NQR_line_MHz": 0.228}, "Rb2": {"Vzz_1e21_V_per_m2": 1.09, "asymmetry": 0.12, "isotope": "87Rb", "quadrupole_coupling_size_MHz": 3.53, "highest_NQR_line_MHz": 1.77}, "H": {"Vzz_1e21_V_per_m2": 0.005, "asymmetry": 0.0, "isotope": "2H", "quadrupole_coupling_size_MHz": 0.0004, "highest_NQR_line_MHz": 0.0003}, "Br": {"Vzz_1e21_V_per_m2": -0.86, "asymmetry": 0.05, "isotope": "79Br", "quadrupole_coupling_size_MHz": 6.45, "highest_NQR_line_MHz": 3.23}, "Cl1": {"Vzz_1e21_V_per_m2": -0.43, "asymmetry": 0.0, "Vzz_axis": "along c", "isotope": "35Cl", "quadrupole_coupling_size_MHz": 0.842, "highest_NQR_line_MHz": 0.421}, "Cl2": {"Vzz_1e21_V_per_m2": 0.36, "asymmetry": 0.08, "Vzz_axis": "at 53° to its shortest bond (to Rb)", "isotope": "35Cl", "quadrupole_coupling_size_MHz": 0.709, "highest_NQR_line_MHz": 0.355}}}, "structure": {"cell": {"a": 9.377, "c": 22.948}, "sites": [["Rb", "6c", 0, 0, 0.2458], ["Rb", "18h", 0.1608, 0.8392, 0.0844], ["H", "3a", 0, 0, 0], ["Br", "9e", 0.5, 0, 0], ["Cl", "3b", 0, 0, 0.5], ["Cl", "9d", 0.5, 0, 0.5]], "relaxed_in": "r²SCAN+rVV10", "starting_structure": "a calculated one from the Alexandria database"}, "ground_state": {"method": "r²SCAN+rVV10", "program": "dft", "energy_above_hull_meV_per_atom": 19, "magnetic_order": "none"}, "notes_on_the_results": {"notes": ["By Löwdin's projections, Cl1's p orbital along the axis of Vzz holds 1.94 electrons, and the two across it 1.94 each on average; Cl2's p orbital along the axis of Vzz holds 1.94 electrons, and the two across it 1.94 each on average. These counts move charge from anions to cations, so they compare only between sites with like neighbours, and to about 0.03 electron. In our tests an imbalance of under 0.2 electron followed the gradient poorly."]}, "run_times": {"this_property": ["r²SCAN+rVV10 single point with electric field gradients (16 atoms, 4×4×4 k-mesh): 38 s on 4 vCPUs (Intel Xeon).", "r²SCAN+rVV10 single point (16 atoms, 4×4×4 k-mesh): 37 s on 4 vCPUs (Intel Xeon).", "Together these used 5.0 vCPU-minutes."]}}